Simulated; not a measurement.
{"property": "hyperfine couplings of a paramagnetic defect, as ESR and ENDOR would see them", "host": "4H-SiC", "formula": "SiC", "defect": "O on a site of C next to a vacancy of Si", "symbol": "O_C–v_Si", "charge": -1, "spin_S": "1/2", "lies_on": "the hexagonal site of C and the quasi-cubic site of Si", "method": "Every coupling is calculated by DFT, and not measured, in the plane-wave PAW program VASP 6.6.1 (a patched build), with the tensors as in Szász, Hornos, Marsman and Gali (Phys. Rev. B 88, 075202). Each is under its method's name: the screened hybrid HSE06; DD-PBE0, an unscreened hybrid with a share of 1/ε∞ = 0.151 of exact exchange (with ε∞ from r²SCAN in our DFT code); the meta-GGA r²SCAN; or the GGA PBEsol. With less exact exchange a trapped carrier tends to spread further. The cell has 160 sites, on r²SCAN's lattice from our DFT code, with the Γ point alone, a cutoff of 400 eV and the PAW files C, O and Si_GW. The starting structure and the spin came from an earlier search over sites, shapes and spins, in r²SCAN and HSE06 in our DFT code. HSE06 relaxed it at that spin, aiming at forces under 0.05 eV/Å. Each method was then made self-consistent at that one structure and spin, from HSE06's orbitals. To show the one k-point's error, which is probably smaller in the hybrids, PBEsol was also run on a 2×2×2 Monkhorst–Pack mesh. The contact term includes VASP's perturbative term for the core's polarisation at C and O, which VASP finds with a GGA's potential in every method. It leaves out the frozen core's polarisation at Si. The calculation is scalar-relativistic, with no spin–orbit coupling, and so has no g shift and no orbital term. It has no vibrations either. Nuclear spins, moments and abundances are from EasySpin's table, after Stone (IAEA INDC(NDS)-0658 and 0650).", "lab_check": "For nuclei other than transition-metal guests' own, the method passed its check against 73 measured couplings of 45 centres: HSE06's median error in a coupling's size was 7%, with 65 within 30%. DD-PBE0's was 7%, r²SCAN's 10% and PBEsol's 19%. HSE06's median error in 16 measured quadrupole couplings' sizes was 8%, and 58 of 71 centres had the point group of their source's model. Signs weren't checked, and many of the measured values were read from abstracts or from others' tables. Another 8 measured centres have no finished calculation.", "known_error": "In tests in HSE06 on a few centres, the largest coupling of the atom with the most spin changed by up to 7% in a cell twice as large (5 centres, in SiC, AlN, Si₃N₄ and HfO₂), by up to 3% with a higher cutoff and finer grids (9 centres), and by under 1% when relaxed further (10). In the first two of those tests, weaker couplings changed by up to 11% and 6%. All of those were at the Γ point. For five more centres in smaller cells of InGaZnO₄, In₂O₃ and ZnO, three of them at a mean-value point, the higher cutoff and finer grids changed none by over 4%. In narrower gaps the spin reaches further, and the errors are larger: for Se⁺ in Si, in PBEsol, 512 sites on a mesh changed the nearest Si's coupling by about 20%, and a weaker one by over a factor of two. Each PAW file was tested on a few small radicals or free ions, against all-electron X2C in PySCF in the same functional, with the coupling's operator by our own code. Each isotope below has VASP's error in a for the worst test with s-like spin, and for the worst with pure p or d spin, whose a comes from polarisation alone, where there was such a test. Those errors are percentages of the all-electron HSE06 value, and a positive one lies on the side away from zero. With p or d spin, much of r²SCAN's and PBEsol's difference from HSE06 in a is this error in the core's treatment, so b and the atoms' spins compare the functionals more fairly. The field gradients weren't tested in that way. Quadrupole couplings of B, Zn, Ga, Ge and In may be somewhat off. Searching 61 defects again, with three times the random moves, found a lower state at 7 of their 183 stable charges (4%).", "definitions": "Couplings are for H = S·A·I, with the state's whole spin S, and include the sign of the isotope's magnetic moment. The isotropic part a is the contact term. The axial part b is half of the dipolar principal value of largest size, so an axial tensor has a + 2b along its axis and a − b across it. At g = 2, 28.0 MHz splits a line by 1 mT. Vzz is the electric field gradient's principal value of largest size, and η is |Vxx − Vyy|/|Vzz|. In the methods other than HSE06, b and Vzz are from the principal values whose axes lie nearest to HSE06's. An atom's spin is the net spin, in electrons, of all the space that is nearer to it than to any other atom, so a vacancy's is shared among its neighbours. The parts by angular momentum are those within its PAW sphere, which misses much of a diffuse orbital and can take in some of a neighbour's. Places are in Å from the defect's middle. They and the axes are in the Cartesian frame of the primitive cell below. A small v is a vacancy.", "structure_in_HSE06": {"in_words": "One O lies 0.33 Å from a 4-fold site of C, with 3 Si at 1.83 Å. A 4-fold site of Si is empty, 2.22 Å from the O.", "atoms_as_element_x_y_z_spin": ["O 0.00 -1.04 -0.37 0.00", "Si -1.55 -1.66 0.37 0.00", "Si 0.01 -0.75 -2.18 0.00", "Si 1.56 -1.65 0.37 0.00", "C -0.02 1.05 2.38 0.05", "C 1.67 2.02 -0.31 0.07", "C -1.70 2.04 -0.31 0.68"]}, "spin_on_all_atoms_by_element": {"HSE06": {"C": 0.94, "O": 0.0, "Si": 0.05}, "DD-PBE0": {"C": 0.94, "O": 0.0, "Si": 0.06}, "r²SCAN": {"C": 0.95, "O": 0.0, "Si": 0.04}, "PBEsol": {"C": 0.91, "O": 0.0, "Si": 0.09}, "PBEsol on the mesh": {"C": 0.91, "O": 0.0, "Si": 0.09}}, "isotopes": {"¹⁷O": {"I": "5/2", "γ/2π_MHz/T": -5.774, "Q_barn": -0.0256, "natural_abundance_percent": 0.038, "tests_on_radicals": {"with s-like spin": {"all_electron_a_in_HSE06_MHz": -275, "VASP's_error_percent": {"HSE06": 3, "r²SCAN": 15, "PBEsol": 6}}, "with pure p spin": {"all_electron_a_in_HSE06_MHz": -58.8, "VASP's_error_percent": {"HSE06": 5, "r²SCAN": 69, "PBEsol": 19}}, "VASP's_error_in_b_in_HSE06_percent": 2}}, "¹³C": {"I": "1/2", "γ/2π_MHz/T": 10.708, "natural_abundance_percent": 1.07, "tests_on_radicals": {"with s-like spin": {"all_electron_a_in_HSE06_MHz": 288, "VASP's_error_percent": {"HSE06": 1, "r²SCAN": 9, "PBEsol": 5}}, "with pure p spin": {"all_electron_a_in_HSE06_MHz": 83.2, "VASP's_error_percent": {"HSE06": 5, "r²SCAN": 40, "PBEsol": 19}}, "VASP's_error_in_b_in_HSE06_percent": 3}}, "²⁹Si": {"I": "1/2", "γ/2π_MHz/T": -8.465, "natural_abundance_percent": 4.6832, "tests_on_radicals": {"with s-like spin": {"all_electron_a_in_HSE06_MHz": -416, "VASP's_error_percent": {"HSE06": 1, "r²SCAN": -5, "PBEsol": 2}}, "with pure p spin": {"all_electron_a_in_HSE06_MHz": -145, "VASP's_error_percent": {"HSE06": 3, "r²SCAN": -15, "PBEsol": 8}}, "VASP's_error_in_b_in_HSE06_percent": -1}}}, "about_the_shells": "No symmetry was imposed on the runs. The approximate point group has those of the crystal's operations that keep the nearby atoms within 0.07 Å (0.2 Å in a flexible network, if its bonds match), and the main spins and their couplings within 15%, in HSE06 or on a mesh if one was run. Spins and tensors are averaged over it, since the supercell and its k-point often have less symmetry than the defect. Where they split like nuclei by more than that, the group found is too low. A shell is the nuclei of one element that lie about as far from the defect's middle and whose principal values match within about 5% of the largest, by symmetry or by chance. Its values are their mean, and its place, neighbours and axis are those of one of them. Only the defect's own atoms, those with the most spin and the most strongly coupled are given, and none that lies nearly as close to the defect's image in the next cell. The values are for one frozen structure, whose spin can be gathered on fewer atoms than ESR finds. A real centre that hops or tunnels between like distortions shows their average, and one on another of the host's sites may differ.", "approximate_point_group": "C1", "shells": [{"nucleus": "¹⁷O", "count": 1, "role": "the defect's own", "place_Å": "0.00 -1.04 -0.37", "from_the_nearest_atom_with_the_most_spin_Å": 3.52, "neighbours": "3 Si at 1.83 Å", "spin_on_each_atom": {"HSE06": 0.003, "DD-PBE0": 0.003, "r²SCAN": 0.003, "PBEsol": 0.004, "PBEsol on the mesh": 0.003}, "spin_in_its_sphere_in_HSE06": {"p": 0.001}, "isotropic_a_MHz": {"HSE06": -0.02, "DD-PBE0": -0.27, "r²SCAN": -0.43, "PBEsol": -1.01, "PBEsol on the mesh": 0.33}, "core's_part_of_a_in_HSE06_MHz": 0.25, "axial_b_MHz": {"HSE06": -0.53, "DD-PBE0": -0.5, "r²SCAN": -0.5, "PBEsol": -0.47, "PBEsol on the mesh": -0.26}, "principal_values_in_HSE06_MHz": [-1.08, 0.52, 0.49], "axis_of_b_in_HSE06": "-0.64 0.76 -0.09", "quadrupole_coupling_eQVzz/h_MHz": {"HSE06": 7.01, "DD-PBE0": 6.93, "r²SCAN": 6.88, "PBEsol": 6.68, "PBEsol on the mesh": 6.63}, "η_in_HSE06": 0.05}, {"nucleus": "¹³C", "count": 1, "role": "the one with the most spin in HSE06", "place_Å": "-1.70 2.04 -0.31", "neighbours": "3 Si at 1.83 to 1.84 Å", "spin_on_each_atom": {"HSE06": 0.682, "DD-PBE0": 0.638, "r²SCAN": 0.654, "PBEsol": 0.528, "PBEsol on the mesh": 0.524}, "spin_in_its_sphere_in_HSE06": {"s": 0.028, "p": 0.334}, "isotropic_a_MHz": {"HSE06": 121, "DD-PBE0": 109, "r²SCAN": 160, "PBEsol": 85.2, "PBEsol on the mesh": 86.1}, "core's_part_of_a_in_HSE06_MHz": -66.9, "axial_b_MHz": {"HSE06": 58.7, "DD-PBE0": 55.6, "r²SCAN": 58.1, "PBEsol": 45.5, "PBEsol on the mesh": 45.1}, "principal_values_in_HSE06_MHz": [238, 62.1, 61.9], "axis_of_b_in_HSE06": "0.83 -0.45 0.33"}, {"nucleus": "²⁹Si", "count": 1, "place_Å": "-3.06 1.04 0.40", "from_the_nearest_atom_with_the_most_spin_Å": 1.83, "neighbours": "4 C at 1.83 to 1.90 Å", "spin_on_each_atom": {"HSE06": 0.009, "DD-PBE0": 0.01, "r²SCAN": 0.006, "PBEsol": 0.012, "PBEsol on the mesh": 0.012}, "spin_in_its_sphere_in_HSE06": {"s": -0.004, "p": -0.008, "d": 0.011}, "isotropic_a_MHz": {"HSE06": 31.4, "DD-PBE0": 27.6, "r²SCAN": 30.1, "PBEsol": 20.5}, "axial_b_MHz": {"HSE06": 0.94, "DD-PBE0": 0.81, "r²SCAN": 0.85, "PBEsol": 0.51, "PBEsol on the mesh": 0.47}, "principal_values_in_HSE06_MHz": [33.2, 30.9, 29.9], "axis_of_b_in_HSE06": "0.97 -0.19 0.12"}, {"nucleus": "²⁹Si", "count": 1, "place_Å": "-1.51 3.72 0.39", "from_the_nearest_atom_with_the_most_spin_Å": 1.83, "neighbours": "4 C at 1.83 to 1.91 Å", "spin_on_each_atom": {"HSE06": 0.004, "DD-PBE0": 0.005, "r²SCAN": 0.001, "PBEsol": 0.007, "PBEsol on the mesh": 0.006}, "spin_in_its_sphere_in_HSE06": {"s": -0.004, "p": -0.009, "d": 0.009}, "isotropic_a_MHz": {"HSE06": 32.0, "DD-PBE0": 28.3, "r²SCAN": 30.7, "PBEsol": 21.4, "PBEsol on the mesh": 21.0}, "axial_b_MHz": {"HSE06": 0.62, "DD-PBE0": 0.48, "r²SCAN": 0.52, "PBEsol": 0.26, "PBEsol on the mesh": 0.28}, "principal_values_in_HSE06_MHz": [33.2, 31.6, 31.2], "axis_of_b_in_HSE06": "-0.51 0.86 0.02"}, {"nucleus": "²⁹Si", "count": 1, "place_Å": "-1.53 1.94 -2.14", "from_the_nearest_atom_with_the_most_spin_Å": 1.84, "neighbours": "4 C at 1.84 to 1.90 Å", "spin_on_each_atom": {"HSE06": 0.015, "DD-PBE0": 0.016, "r²SCAN": 0.011, "PBEsol": 0.017, "PBEsol on the mesh": 0.017}, "spin_in_its_sphere_in_HSE06": {"s": -0.003, "p": -0.007, "d": 0.013}, "isotropic_a_MHz": {"HSE06": 30.3, "DD-PBE0": 26.9, "r²SCAN": 29.2, "PBEsol": 19.8, "PBEsol on the mesh": 19.7}, "axial_b_MHz": {"HSE06": -1.33, "DD-PBE0": -1.25, "r²SCAN": -1.29, "PBEsol": -1.03, "PBEsol on the mesh": -1.05}, "principal_values_in_HSE06_MHz": [32.9, 30.5, 27.7]}, {"nucleus": "¹³C", "count": 1, "place_Å": "1.67 2.02 -0.31", "from_the_nearest_atom_with_the_most_spin_Å": 3.37, "neighbours": "3 Si at 1.78 to 1.79 Å", "spin_on_each_atom": {"HSE06": 0.065, "DD-PBE0": 0.087, "r²SCAN": 0.087, "PBEsol": 0.145, "PBEsol on the mesh": 0.128}, "spin_in_its_sphere_in_HSE06": {"s": 0.004, "p": 0.034}, "isotropic_a_MHz": {"HSE06": 18.6, "DD-PBE0": 21.0, "r²SCAN": 25.7, "PBEsol": 27.9, "PBEsol on the mesh": 23.6}, "core's_part_of_a_in_HSE06_MHz": -6.67, "axial_b_MHz": {"HSE06": 6.19, "DD-PBE0": 7.96, "r²SCAN": 8.11, "PBEsol": 12.5, "PBEsol on the mesh": 11.0}, "principal_values_in_HSE06_MHz": [31.0, 12.5, 12.4], "axis_of_b_in_HSE06": "0.91 0.35 -0.24"}, {"nucleus": "¹³C", "count": 1, "place_Å": "-0.02 1.05 2.38", "from_the_nearest_atom_with_the_most_spin_Å": 3.33, "neighbours": "3 Si at 1.78 to 1.80 Å", "spin_on_each_atom": {"HSE06": 0.047, "DD-PBE0": 0.051, "r²SCAN": 0.05, "PBEsol": 0.049, "PBEsol on the mesh": 0.07}, "spin_in_its_sphere_in_HSE06": {"s": 0.004, "p": 0.024}, "isotropic_a_MHz": {"PBEsol": 12.4, "PBEsol on the mesh": 18.9}, "core's_part_of_a_in_HSE06_MHz": -4.57, "axial_b_MHz": {"HSE06": 4.49, "DD-PBE0": 4.72, "r²SCAN": 4.75, "PBEsol": 4.27, "PBEsol on the mesh": 5.99}, "principal_values_in_HSE06_MHz": [29.2, 15.8, 15.6], "axis_of_b_in_HSE06": "0.25 -0.07 0.97"}, {"nucleus": "¹³C", "count": 1, "place_Å": "-4.62 1.92 -0.25", "from_the_nearest_atom_with_the_most_spin_Å": 2.92, "neighbours": "4 Si at 1.88 to 1.90 Å", "spin_on_each_atom": {"HSE06": 0.037, "DD-PBE0": 0.037, "r²SCAN": 0.038, "PBEsol": 0.038, "PBEsol on the mesh": 0.036}, "spin_in_its_sphere_in_HSE06": {"s": 0.003, "p": 0.02}, "isotropic_a_MHz": {"DD-PBE0": 19.0, "r²SCAN": 21.9, "PBEsol": 16.7, "PBEsol on the mesh": 18.0}, "core's_part_of_a_in_HSE06_MHz": -3.77, "axial_b_MHz": {"HSE06": 3.98, "DD-PBE0": 3.99, "r²SCAN": 4.14, "PBEsol": 3.89, "PBEsol on the mesh": 3.69}, "principal_values_in_HSE06_MHz": [28.2, 16.3, 16.2], "axis_of_b_in_HSE06": "0.98 -0.16 0.07"}], "agreement_between_methods": {"about": "Each is against HSE06. The overlap is 1 − Σ|s − s′|/Σ(|s| + |s′|) over all atoms, and is 1 where their spins are the same. The counts and the mean are over the shells above that have a principal value of 5 MHz or more in HSE06, and the mean is of the changes' sizes, in the principal value whose axis lies nearest to that of HSE06's largest.", "DD-PBE0": {"overlap_of_the_atoms'_spins": 0.96, "shells_with_the_same_sign_of_a": "7 of 7", "same_strongest_shell": true, "mean_change_in_the_largest_principal_value_percent": 10}, "r²SCAN": {"overlap_of_the_atoms'_spins": 0.96, "shells_with_the_same_sign_of_a": "7 of 7", "same_strongest_shell": true, "mean_change_in_the_largest_principal_value_percent": 11}, "PBEsol": {"overlap_of_the_atoms'_spins": 0.85, "shells_with_the_same_sign_of_a": "7 of 7", "same_strongest_shell": true, "mean_change_in_the_largest_principal_value_percent": 35}}, "host_crystal": {"space_group": "P6_3mc", "primitive_cell_Å": ["3.0779 0.0000 0.0000", "-1.5390 2.6655 0.0000", "0.0000 0.0000 10.0772"], "supercell_matrix": [[0, 4, 0], [2, -1, -1], [-5, -2, 0]], "nearest_image_Å": 12.3}, "run_times": ["a rough start in PBEsol or PBEsol+U, an HSE06 relaxation, and the couplings in HSE06 and then in the three other methods, and in PBEsol on a mesh, in VASP (159 atoms): 3,195 s on 16 vCPUs (AMD EPYC)."]}